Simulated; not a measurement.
{"capacitor": "A film of polar (Pca2₁) Hf₀.₅Zr₀.₅O₂ (001), 8 cation planes thick, at the polar bulk's lattice, between O-ended IrO₂(100) electrodes, with 1/2 O removed and 1/2 N added for each outermost cation at the top face", "model": "It's a periodic stack at 0 K, which starts as one domain with abrupt, coherent interfaces, though the search may move their outermost anions. One slab of the electrode joins the film's top to the next image's bottom, which shorts the capacitor. The cell's area is 79.2 Å², each plane has 6 of the film's cations, and the electrodes are strained onto it. The alloy is one ordered arrangement, with the same composition in every layer, so its gap can differ from a random alloy's. Unless a change is named, the film starts stoichiometric, with each face ending in half of a plane of O, one for each outermost cation. Polarisation is counted from the cubic fluorite's, with every O kept between its two planes of cations.", "method": "Plane-wave PAW DFT in VASP 6.6.1 at 520 eV, with 2 irreducible k-points, Gaussian smearing of 0.15 eV and no spin. For each face the learned potential PET-MAD proposed structures, from a basin-hopping search of the registry and the outermost atoms' places, at one orientation of the electrode. Where it found several low ones, they were ranked by three DFT steps each, in a film of 6 cation planes whose middle was held as in the bulk. The whole stack's atoms and its third cell vector were then relaxed in r²SCAN+rVV10, with PET-MAD proposing the steps. Every other method is a single point on that structure. A barrier is the distance from the Fermi level to the film's band edge, extrapolated to its outermost cations along the straight line of the electrostatic potential at its middle's atoms, whose slope is the field. In a polar (001) fluorite that line is fitted with a tail from each face, which falls to 31% a plane, so its field is the one that the middle would have without the faces' distortions. r²SCAN+rVV10's edges are those of a crystal that repeats the film's middle, on a Γ-centred mesh and without spin–orbit coupling. Each other method's edges are those, moved by its difference from r²SCAN+rVV10 in the bulk. r²SCAN+rVV10, PBEsol, LDA and RPBE, whose gaps are too small, are each self-consistent in the whole stack, as is TASK, whose gap is wider. The values with HSE06's edges keep r²SCAN+rVV10's potential and Fermi level in the stack. The polarisation is the Berry phase of the crystal that repeats the middle, and the displacement field adds the electrons' response to the film's field, by PBEsol's optical permittivity. A layer's offset is null where it lacks a fifth or more of the bulk's anions. A contact is a pair within 1.2 times the sum of its covalent radii, and isn't a bond where anions lie between two metals.", "known_errors": "These ideal interfaces miss our marks against measured ones, which are rough, oxidised and full of defects. Our 52 barriers with HSE06's edges are a mean of 0.6 eV (28%) off, counting three that we couldn't calculate as wholly wrong, and their changes between electrodes 0.47 eV (94%), with 71% of signs right. In GaN the Fermi level always came out too near the valence band, by up to 1.2 eV. In our own tests, HSE06 in the whole stack differed from its edges alone by a mean of 0.15 eV, and by up to 0.7 (25%). An electrode twice as thick moved two stacks' barriers by up to 0.07 eV (3%), and Quantum ESPRESSO matched VASP's PBEsol barriers to a mean of 0.01 eV (under 1%). The barriers' changes on switching also miss our mark. Eight are a mean of 0.7 eV (130%) from measured ones, which is worse than guessing no change. SrRuO₃'s screening length on BaTiO₃ is 2.1 and 3.4 times two measured ones. An electrode twice as thick moved two stacks' changes by 0.05 eV (14 and 10%). These energies have no measured values to be checked against. Faces of nearly the same energy can have very different barriers, and the search can miss a lower one. Between HfO₂, Hf₀.₅Zr₀.₅O₂ and ZrO₂ on one electrode, beyond the usual shift between those films, 30% of the barriers differed by over 0.25 eV (14% of their mean), and the worst by 2.5 eV, which can reverse the change on switching. So such a difference may come from the face that was found, and not from the film or electrode.", "numerical_checks": {"polarised_upwards": "The relaxation took 10 DFT points, and left a largest force of 0.014 eV/Å. With the faces' tails fitted, r²SCAN+rVV10's voltage across the film, as the top's barrier less the bottom's, is -1.92 V, where a plain line gives -1.92. A single point with spin ended with moments of up to 0.51 µB, on Ir, and an energy 0.108 eV a cell lower. A finer k-mesh moves PBEsol's barriers by up to 0.019 eV (0.5% of its gap), and the voltage across the film from -1.739 to -1.725 V (by 1%). Spin moves r²SCAN+rVV10's barriers by up to 0.031 eV (0.7% of its gap), and the voltage across the film from -1.922 to -1.921 V (by 0%).", "polarised_downwards": "The relaxation took 7 DFT points, and left a largest force of 0.011 eV/Å. With the faces' tails fitted, r²SCAN+rVV10's voltage across the film, as the top's barrier less the bottom's, is 1.25 V, where a plain line gives 1.25. A single point with spin, repeated with a tighter tolerance as it hadn't settled, ended with moments of up to 0.23 µB, on Ir, and an energy 0.026 eV a cell lower. A finer k-mesh moves PBEsol's barriers by up to 0.009 eV (0.2% of its gap), and the voltage across the film from 1.148 to 1.146 V (by 0%). Spin moves r²SCAN+rVV10's barriers by up to 0.008 eV (0.2% of its gap), and the voltage across the film from 1.245 to 1.248 V (by 0%)."}, "doubts": ["Some of these results are doubtful; see the notes after them."], "the_film's_bulk": {"lattice": "stress-free", "atoms_in_its_cell": 12, "that_cell's_r²SCAN+rVV10_edges_A": [5.245, 5.035, 5.057], "angles_deg": [90.0, 90.0, 90.0], "gaps_eV": {"r²SCAN+rVV10": 4.59, "PBEsol": 4.03, "LDA": 3.97, "RPBE": 4.14, "TASK": 5.33, "HSE06": 5.75}, "the_polar_phase's_r²SCAN+rVV10_polarisation_across_the_film_uC_per_cm2": 54.7, "its_PBEsol_optical_permittivity": 5.22}, "the_electrodes": {"crystal": "rutile IrO₂", "face": "O-ended IrO₂(100)", "r²SCAN+rVV10_bulk_a_b_c_A": [4.493, 4.493, 3.176], "principal_strains_to_fit_the_film_percent": [-2.9, -4.7], "atomic_planes": 15, "atoms_in_its_first_plane": {"O": 6}}, "what_the_change_does": {"about": "These are against the same capacitor with no change. The changed face was searched afresh, so they include any change in its reconstruction or registry, which can outweigh a small change's own effect. The O goes to O₂ and the N comes from N₂ at 0 K, with no zero-point energy or correction of the molecule's binding.", "without_the_change": "It stays polar, with 58% of the bulk's polarisation across its middle, though at a face it became distorted.", "polarised_upwards": {"outcome": "Its middle stays polar on the whole, but some of its inner layers became distorted.", "shift_of_the_top's_electron_barrier_eV": {"r²SCAN+rVV10": -0.11, "PBEsol": -0.07, "LDA": -0.07, "RPBE": -0.07, "TASK": -0.13, "the_methods_agree_in_sign": "yes"}, "energy_of_the_change_eV_for_each_atom_replaced": {"r²SCAN+rVV10": 3.44, "PBEsol": 3.17, "LDA": 3.26, "RPBE": 3.2, "the_methods_agree_in_sign": "yes", "PBEsol_on_a_finer_k-mesh": 3.17, "r²SCAN+rVV10_with_spin": 3.45}}, "polarised_downwards": {"outcome": "It stays polar, with 74% of the bulk's polarisation across its middle.", "shift_of_the_top's_electron_barrier_eV": {"r²SCAN+rVV10": -0.73, "PBEsol": -0.67, "LDA": -0.67, "RPBE": -0.68, "TASK": -0.79, "the_methods_agree_in_sign": "yes"}, "energy_of_the_change_eV_for_each_atom_replaced": {"r²SCAN+rVV10": 3.0, "PBEsol": 2.92, "LDA": 3.01, "RPBE": 2.96, "the_methods_agree_in_sign": "yes", "PBEsol_on_a_finer_k-mesh": 2.92, "r²SCAN+rVV10_with_spin": 3.03}}}, "polarised_upwards": {"outcome": "Its middle stays polar on the whole, but some of its inner layers became distorted.", "between_the_outermost_cation_planes_A": 17.74, "barriers_at_the_bottom_and_top_eV": {"HSE06's edges on r²SCAN+rVV10's line-up": {"for_electrons": [4.04, 2.11], "for_holes": [1.72, 3.64]}, "r²SCAN+rVV10": {"for_electrons": [3.61, 1.69], "for_holes": [0.99, 2.91]}, "PBEsol": {"for_electrons": [3.1, 1.36], "for_holes": [0.94, 2.67]}, "LDA": {"for_electrons": [3.05, 1.31], "for_holes": [0.93, 2.67]}, "RPBE": {"for_electrons": [3.21, 1.45], "for_holes": [0.94, 2.69]}, "TASK": {"for_electrons": [4.21, 2.12], "for_holes": [1.12, 3.21]}, "PBEsol_on_a_finer_k-mesh": {"for_electrons": [3.08, 1.35], "for_holes": [0.96, 2.68]}, "r²SCAN+rVV10_with_spin": {"for_electrons": [3.58, 1.66], "for_holes": [1.02, 2.94]}}, "upward_field_in_the_film_MV_per_cm": {"r²SCAN+rVV10": -10.8, "PBEsol": -9.8, "LDA": -9.8, "RPBE": -9.9, "TASK": -11.8}, "r²SCAN+rVV10_in_the_middle": {"upward_polarisation_of_its_structure_at_no_field_uC_per_cm2": 28.9, "upward_displacement_field_uC_per_cm2": 23.9, "strain_across_the_film_percent": 0.6}, "r²SCAN+rVV10_cation_planes_from_the_bottom": {"height_A": [0.0, 2.46, 5.08, 7.61, 10.16, 12.71, 15.27, 17.74], "cations'_offset_above_their_layer's_anions_A": [null, 0.07, 0.16, 0.16, 0.17, 0.17, 0.15, null], "that_offset_in_the_bulk_A": [0.29, 0.29, 0.29, 0.29, 0.29, 0.29, 0.29, 0.29], "states_at_the_Fermi_level_per_eV_and_cation": [0.051, 0.003, 0.00036, 2.5e-05, 2.4e-05, 0.00025, 0.0033, 0.067], "nearest_phase_of_each_pair_of_neighbouring_layers": ["distorted", "distorted", "polar upwards", "polar upwards", "polar upwards", "polar upwards, but distorted", "distorted"], "cations'_mean_Bader_charge_e": [2.65, 2.67, 2.68, 2.67, 2.67, 2.67, 2.66, 2.58]}, "r²SCAN+rVV10_interfaces": {"bottom": {"outermost_cations_to_the_electrode's_first_plane_A": 1.7, "that_plane's_buckling_A": 0.37, "outermost_non-metals'_heights_beyond_those_cations_A": {"O": [1.04, 1.13, 1.14, 1.21, 1.23, 1.48]}, "contacts_from_the_film_to_the_electrode": [{"pair": "O–Ir", "per_nm2": 7.6, "shortest_and_mean_A": [1.87, 1.96]}, {"pair": "Zr–O", "per_nm2": 5.0, "shortest_and_mean_A": [2.12, 2.35]}, {"pair": "Hf–O", "per_nm2": 6.3, "shortest_and_mean_A": [2.14, 2.37]}, {"pair": "Zr–Ir", "per_nm2": 7.6, "shortest_and_mean_A": [2.87, 3.37]}, {"pair": "Hf–Ir", "per_nm2": 6.3, "shortest_and_mean_A": [3.04, 3.22]}], "the_film_is_reconstructed_here": "Its atoms under the outermost cations lie up to 1.0 Å from the bulk's sites.", "Bader_charge_of_the_electrode's_nearer_half_e_per_nm2": -0.87, "outermost_non-metals'_mean_Bader_charges_e": {"O": -1.09}, "search": "PET-MAD relaxed 192 structures, and DFT tried 4. In J/m² over the chosen one they had 0.00, 0.00, 0.02, 0.09 in r²SCAN+rVV10, roughly, and 0.00, 0.00, 0.01, 0.06 on PET-MAD."}, "top": {"outermost_cations_to_the_electrode's_first_plane_A": 1.51, "that_plane's_buckling_A": 0.33, "outermost_non-metals'_heights_beyond_those_cations_A": {"N": [1.04, 1.19, 1.23], "O": [0.82, 0.93, 1.08]}, "contacts_from_the_film_to_the_electrode": [{"pair": "N–Ir", "per_nm2": 3.8, "shortest_and_mean_A": [1.93, 1.98]}, {"pair": "Hf–O", "per_nm2": 5.0, "shortest_and_mean_A": [1.95, 2.07]}, {"pair": "O–Ir", "per_nm2": 3.8, "shortest_and_mean_A": [2.0, 2.04]}, {"pair": "Zr–O", "per_nm2": 6.3, "shortest_and_mean_A": [2.04, 2.26]}, {"pair": "Hf–Ir", "per_nm2": 6.3, "shortest_and_mean_A": [2.72, 3.27]}, {"pair": "Zr–Ir", "per_nm2": 6.3, "shortest_and_mean_A": [3.08, 3.24]}], "bonds_between_non-metals": [{"pair": "N–N", "per_nm2": 1.3, "shortest_and_mean_A": [1.27, 1.27]}], "the_film_is_reconstructed_here": "Its atoms under the outermost cations lie up to 0.9 Å from the bulk's sites.", "Bader_charge_of_the_electrode's_nearer_half_e_per_nm2": -2.8, "outermost_non-metals'_mean_Bader_charges_e": {"N": -0.8, "O": -1.16}, "search": "PET-MAD relaxed 192 structures, and DFT tried 4. In J/m² over the chosen one they had 0.00, 0.08, 0.23, 0.23 in r²SCAN+rVV10, roughly, and 0.00, 0.11, 0.21, 0.22 on PET-MAD."}}, "r²SCAN+rVV10_structure": {"formula": "O153Hf24Zr24N3Ir30", "cell_A": [[5.245, 0.0, 0.0], [0.005, 15.105, 0.0], [1.728, -6.375, 32.548]], "only_these_atoms_are_printed": "those from 0.7 Å inside the outermost cations' planes to 3.7 Å outside", "atoms_x_y_z_A": "O 1.00 12.49 -3.68; O 4.43 7.50 -3.65; O 0.89 4.94 -3.58; O 2.66 2.40 -3.53; O 4.53 15.00 -3.51; Ir 1.20 10.75 -2.81; Ir 2.84 8.27 -2.79; Ir 4.58 5.76 -2.72; Ir 1.07 3.20 -2.66; Ir 4.76 13.24 -2.64; Ir 2.93 0.67 -2.63; O 1.24 9.04 -1.83; O 2.95 6.52 -1.81; O 4.91 11.41 -1.78; O 4.69 4.02 -1.74; O 1.39 1.46 -1.60; O 2.31 11.47 -1.48; O 3.35 14.12 -1.46; O 0.28 6.49 -1.23; O 3.83 8.96 -1.21; O 0.69 13.80 -1.14; O 3.96 1.46 -1.13; O 1.90 4.03 -1.04; Hf 5.14 10.06 -0.08; Zr 2.40 12.77 -0.04; Hf 5.02 0.08 -0.01; Zr 2.87 7.62 0.00; Hf 0.29 4.87 0.03; Zr 2.54 2.43 0.10; Zr 2.14 5.23 17.57; Zr 2.43 15.07 17.59; Hf 4.89 7.64 17.62; Hf 5.07 12.31 17.69; Zr 2.35 9.85 17.79; Hf 0.40 2.49 18.17; O 0.41 6.04 18.56; O 1.51 11.47 18.66; N 3.59 8.67 18.77; O 1.87 3.60 18.82; N 4.21 0.23 18.93; N 4.96 14.31 18.97; O 1.56 1.06 19.07; O 0.91 8.64 19.17; O 4.21 11.24 19.20; O 2.42 13.74 19.25; O 2.83 6.04 19.36; O 4.39 3.32 19.41; Ir 4.56 9.44 20.26; Ir 1.18 6.88 20.27; Ir 2.66 12.01 20.28; Ir 1.02 14.55 20.37; Ir 2.91 4.27 20.39; Ir 4.58 1.55 20.49; O 4.82 7.68 21.14; O 2.96 10.21 21.15; O 1.06 12.74 21.22; O 1.34 5.13 21.22; O 2.97 2.50 21.26"}}, "polarised_downwards": {"outcome": "It stays polar, with 74% of the bulk's polarisation across its middle.", "between_the_outermost_cation_planes_A": 17.7, "barriers_at_the_bottom_and_top_eV": {"HSE06's edges on r²SCAN+rVV10's line-up": {"for_electrons": [2.05, 3.3], "for_holes": [3.68, 2.44]}, "r²SCAN+rVV10": {"for_electrons": [1.63, 2.88], "for_holes": [2.95, 1.7]}, "PBEsol": {"for_electrons": [1.27, 2.42], "for_holes": [2.74, 1.59]}, "LDA": {"for_electrons": [1.22, 2.38], "for_holes": [2.73, 1.58]}, "RPBE": {"for_electrons": [1.37, 2.51], "for_holes": [2.75, 1.61]}, "TASK": {"for_electrons": [2.07, 3.41], "for_holes": [3.24, 1.9]}, "PBEsol_on_a_finer_k-mesh": {"for_electrons": [1.27, 2.41], "for_holes": [2.74, 1.6]}, "r²SCAN+rVV10_with_spin": {"for_electrons": [1.62, 2.87], "for_holes": [2.96, 1.71]}}, "upward_field_in_the_film_MV_per_cm": {"r²SCAN+rVV10": 7.0, "PBEsol": 6.5, "LDA": 6.5, "RPBE": 6.5, "TASK": 7.5}, "r²SCAN+rVV10_in_the_middle": {"upward_polarisation_of_its_structure_at_no_field_uC_per_cm2": -40.3, "upward_displacement_field_uC_per_cm2": -37.1, "strain_across_the_film_percent": 0.4}, "r²SCAN+rVV10_cation_planes_from_the_bottom": {"height_A": [0.0, 2.46, 5.01, 7.55, 10.09, 12.63, 15.19, 17.7], "cations'_offset_above_their_layer's_anions_A": [null, -0.21, -0.22, -0.22, -0.22, -0.22, -0.18, null], "that_offset_in_the_bulk_A": [-0.29, -0.29, -0.29, -0.29, -0.29, -0.29, -0.29, -0.29], "states_at_the_Fermi_level_per_eV_and_cation": [0.044, 0.0026, 0.00015, 1.2e-05, 1.3e-05, 0.00016, 0.0022, 0.035], "nearest_phase_of_each_pair_of_neighbouring_layers": ["polar downwards, but distorted", "polar downwards", "polar downwards", "polar downwards", "polar downwards", "polar downwards", "polar downwards"], "cations'_mean_Bader_charge_e": [2.62, 2.66, 2.67, 2.67, 2.67, 2.67, 2.68, 2.63]}, "r²SCAN+rVV10_interfaces": {"bottom": {"outermost_cations_to_the_electrode's_first_plane_A": 1.51, "that_plane's_buckling_A": 0.51, "outermost_non-metals'_heights_beyond_those_cations_A": {"O": [0.77, 0.79, 0.88, 0.95, 1.01, 1.25]}, "contacts_from_the_film_to_the_electrode": [{"pair": "O–Ir", "per_nm2": 7.6, "shortest_and_mean_A": [1.91, 2.03]}, {"pair": "Hf–O", "per_nm2": 5.0, "shortest_and_mean_A": [2.02, 2.11]}, {"pair": "Zr–O", "per_nm2": 6.3, "shortest_and_mean_A": [2.04, 2.21]}, {"pair": "Hf–Ir", "per_nm2": 6.3, "shortest_and_mean_A": [2.69, 3.23]}, {"pair": "Zr–Ir", "per_nm2": 7.6, "shortest_and_mean_A": [2.92, 3.24]}], "the_film_is_reconstructed_here": "Its atoms under the outermost cations lie up to 0.7 Å from the bulk's sites.", "Bader_charge_of_the_electrode's_nearer_half_e_per_nm2": -2.33, "outermost_non-metals'_mean_Bader_charges_e": {"O": -1.14}, "search": "PET-MAD relaxed 192 structures, and DFT tried 4. In J/m² over the chosen one they had 0.00, 0.01, 0.07, 0.22 in r²SCAN+rVV10, roughly, and 0.00, 0.00, 0.04, 0.33 on PET-MAD."}, "top": {"outermost_cations_to_the_electrode's_first_plane_A": 1.67, "that_plane's_buckling_A": 0.51, "outermost_non-metals'_heights_beyond_those_cations_A": {"N": [1.11, 1.44, 1.47], "O": [1.02, 1.1, 1.17]}, "contacts_from_the_film_to_the_electrode": [{"pair": "N–Ir", "per_nm2": 2.5, "shortest_and_mean_A": [1.94, 1.98]}, {"pair": "O–Ir", "per_nm2": 3.8, "shortest_and_mean_A": [1.96, 1.99]}, {"pair": "Zr–O", "per_nm2": 5.0, "shortest_and_mean_A": [2.06, 2.3]}, {"pair": "Hf–O", "per_nm2": 5.0, "shortest_and_mean_A": [2.07, 2.17]}, {"pair": "Zr–Ir", "per_nm2": 7.6, "shortest_and_mean_A": [2.91, 3.44]}, {"pair": "Hf–Ir", "per_nm2": 7.6, "shortest_and_mean_A": [3.0, 3.44]}], "bonds_between_non-metals": [{"pair": "N–N", "per_nm2": 2.5, "shortest_and_mean_A": [1.27, 1.3]}], "the_film_is_reconstructed_here": "Its atoms under the outermost cations lie up to 0.8 Å from the bulk's sites.", "Bader_charge_of_the_electrode's_nearer_half_e_per_nm2": -2.26, "outermost_non-metals'_mean_Bader_charges_e": {"N": -0.5, "O": -1.15}, "search": "PET-MAD relaxed 192 structures, and DFT tried 4. In J/m² over the chosen one they had 0.04, 0.00, 0.13, 0.11 in r²SCAN+rVV10, roughly, and -0.00, 0.00, 0.06, 0.06 on PET-MAD."}}, "r²SCAN+rVV10_structure": {"formula": "O153Hf24Zr24N3Ir30", "cell_A": [[5.245, 0.0, 0.0], [0.005, 15.105, 0.0], [2.484, -1.043, 32.497]], "only_these_atoms_are_printed": "those from 0.7 Å inside the outermost cations' planes to 3.7 Å outside", "atoms_x_y_z_A": "O 0.58 5.02 -3.53; O 4.03 7.46 -3.52; O 2.28 2.53 -3.49; O 4.00 15.05 -3.42; O 0.44 12.51 -3.37; O 2.30 10.01 -3.34; Ir 4.24 5.72 -2.65; Ir 0.67 3.26 -2.65; Ir 2.41 0.76 -2.61; Ir 2.51 8.21 -2.50; Ir 4.08 13.30 -2.50; Ir 0.66 10.77 -2.49; O 0.75 1.44 -1.77; O 2.65 6.37 -1.62; O 2.41 14.08 -1.62; O 4.22 3.98 -1.45; O 4.30 11.53 -1.36; O 1.10 9.13 -1.26; O 0.08 6.44 -1.25; O 3.41 1.52 -1.01; O 1.61 11.66 -0.95; O 3.66 8.73 -0.88; O 1.43 3.75 -0.79; O 4.79 14.19 -0.77; Hf 5.13 2.42 -0.22; Zr 2.82 5.00 -0.12; Zr 2.73 10.26 -0.03; Hf 0.11 7.83 0.05; Zr 2.99 14.99 0.12; Hf 0.15 12.55 0.20; O 4.45 13.54 17.00; Zr 2.79 2.55 17.59; Hf 5.19 5.21 17.67; Zr 2.67 12.38 17.68; Zr 2.61 7.44 17.73; Hf 0.25 0.06 17.76; Hf 0.34 9.90 17.79; O 0.70 11.66 18.73; O 2.10 9.14 18.80; N 0.46 2.42 18.82; O 3.98 6.39 18.87; O 3.84 0.47 19.06; N 0.33 3.64 19.14; N 1.38 1.54 19.18; O 1.23 6.33 19.18; O 2.95 3.69 19.36; O 4.78 9.06 19.50; O 1.00 14.10 19.53; O 3.08 11.71 19.58; Ir 4.97 7.23 20.37; Ir 1.45 4.62 20.39; Ir 3.15 9.81 20.40; Ir 2.90 1.96 20.43; Ir 1.34 12.33 20.46; Ir 4.69 14.79 20.62; O 3.37 8.01 21.25; O 5.14 5.48 21.27; O 1.56 10.55 21.28; O 4.99 13.01 21.40"}}, "notes_on_the_results": {"doubts": ["With the film polarised upwards, it didn't keep its starting state throughout. Its middle stays polar on the whole, but some of its inner layers became distorted.", "With the film polarised downwards, the top electrode's plane 1, counted from the film, rearranged, with atoms 0.5 Å (rms) from its crystal's sites."]}, "run_times": ["r²SCAN+rVV10 relaxation of the film's bulk crystal in VASP (12 atoms): 974 s on 32 vCPUs (AMD EPYC).", "r²SCAN+rVV10, PBEsol, LDA, RPBE, TASK band edges of the film's bulk crystal in VASP (12 atoms): 110 s on 32 vCPUs (AMD EPYC).", "HSE06 band edges of the film's bulk crystal in VASP (12 atoms): 2,856 s on 32 vCPUs (AMD EPYC).", "r²SCAN+rVV10 Berry phases and PBEsol optical permittivity of the film's bulk crystal in VASP (12 atoms): 1,084 s on 32 vCPUs (AMD EPYC).", "r²SCAN+rVV10 relaxation of an electrode's bulk crystal in VASP (6 atoms): 997 s on 16 vCPUs (AMD EPYC).", "r²SCAN+rVV10 relaxation and single points of a molecule in VASP, 2 runs (2 atoms): 178 to 313 s each on 16 vCPUs (AMD EPYC).", "search for an interface's structure with the learned potential PET-MAD, 4 runs (162 atoms): 953 to 1,200 s each on 32 vCPUs (AMD EPYC).", "first relaxation of a capacitor with the learned potential PET-MAD, 18 runs (198 to 234 atoms): 18 to 46 s each on 8 vCPUs (AMD EPYC, Intel Xeon).", "r²SCAN+rVV10 relaxation of a capacitor in VASP, with steps from PET-MAD, 19 runs (198 to 234 atoms): 1,757 to 8,229 s each on 32 vCPUs (AMD EPYC, Intel Xeon).", "r²SCAN+rVV10 single point of a capacitor in VASP, with Bader charges by critic2, 3 runs (234 atoms): 1,527 to 1,805 s each on 32 vCPUs (AMD EPYC, Intel Xeon).", "PBEsol, LDA, RPBE single points of a capacitor in VASP, 3 runs (234 atoms): 1,470 to 2,690 s each on 32 vCPUs (AMD EPYC, Intel Xeon).", "PBEsol single point of a capacitor in VASP, 3 runs (234 atoms): 1,723 to 2,792 s each on 32 vCPUs (AMD EPYC).", "r²SCAN+rVV10 single point of a capacitor with spin in VASP, 3 runs (234 atoms): 3,053 to 4,561 s each on 32 vCPUs (AMD EPYC, Intel Xeon).", "TASK single point of a capacitor in VASP, 3 runs (234 atoms): 2,068 to 2,449 s each on 32 vCPUs (AMD EPYC).", "r²SCAN+rVV10 band edges and Berry phase of a crystal that repeats the film's middle in VASP, 3 runs (12 atoms): 77 to 101 s each on 32 vCPUs (AMD EPYC, Intel Xeon).", "tighter r²SCAN+rVV10 single point of a capacitor with spin in VASP, 2 runs (234 atoms): 7,747 to 19,461 s each on 32 vCPUs (AMD EPYC)."]}